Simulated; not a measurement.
{"formula": "SrRhPdSb2", "space_group": "P4/nmm", "property": "relaxed structure and formation energy", "method": {"name": "r²SCAN", "program": "dft", "known_error": "On compounds other than oxides and halides in our tests, it missed measured formation enthalpies by 0.06 eV per atom and volumes by 1.6% on average. Its competing phases and elements may have used any of our builds. Put on one zero, their energies agreed within 0.13 meV per atom in nine of ten, but about one magnetic run in fifty ended in another state."}, "notes": ["A learned potential took the relaxation's first steps, and DFT finished it. No distortion of lower symmetry was looked for, except any that an order of spins or orbitals brings, so the crystal may be unstable against one.", "The values with spin–orbit coupling rest on a further run, with no atom moved and the spins started along c. All the others leave it out.", "The hull is built from a list of measured and predicted phases of these elements, in the same method. Most of those were relaxed by a learned potential and then loosely by DFT, which in a few left the potential's cell as it was.", "In our tests the cohesive energies of 22 transition metals missed by 0.4 eV per atom on average, and a compound carries its elements' errors in proportion.", "The states at the Fermi level are averaged over about 0.1 eV.", "A label such as Sb1 counts that element's sites, in the structure's order.", "The magnetic orders were compared without spin–orbit coupling, which is strong on Rh, and can change which is lowest."], "caution": "Some of these results are doubtful; see the notes after them.", "values": {"formation_energy_eV_per_atom": -0.792, "energy_above_hull_meV_per_atom": 32, "cohesive_energy_eV_per_atom": 4.08, "band_gap_eV": 0.0, "states_at_fermi_level_per_eV_per_atom": 0.55, "unenhanced_sommerfeld_coefficient_mJ_per_K2_per_mol_of_atoms": 1.29, "density_g_per_cm3": 7.86, "volume_Å3_per_atom": 22.84, "magnetic_order": "antiferromagnetic", "kind_of_order_is_decided_in_this_method": false, "net_moment_μB_per_formula_unit": 0.0, "formation_energy_with_spin_orbit_eV_per_atom": -0.787, "band_gap_with_spin_orbit_eV": 0.0, "states_at_fermi_level_with_spin_orbit_per_eV_per_atom": 0.54, "dimensions_of_bonding": 3, "is_polar": false, "nearest_neighbours_Å": {"Pd–Sb": 2.64, "Rh–Sb": 2.65, "Sr–Pd": 3.49}, "neighbours": {"Sr": "4 Pd at 3.49 Å, 8 Sb (4 at 3.50 and 4 at 3.61 Å) and 4 Rh at 3.51 Å [1 more Sb at 3.99 Å]", "Rh": "4 Sb at 2.65 Å, 4 Rh at 3.24 Å and 4 Sr at 3.51 Å", "Pd": "5 Sb (1 at 2.64 and 4 at 2.72 Å) and 4 Sr at 3.49 Å", "Sb1": "4 Pd at 2.72 Å, 4 Sb at 3.24 Å and 4 Sr at 3.61 Å [distorted cuboctahedron]", "Sb2": "1 Pd at 2.64 Å, 4 Rh at 2.65 Å and 4 Sr at 3.50 Å [1 more Sr at 3.99 Å]"}, "lowest_mixture_of_other_formulas": [{"formula": "SrPdSb", "space_group": "P-6m2", "share_of_atoms": 0.6, "formation_energy_eV_per_atom": -1.013, "structure_is_by_analogy": true}, {"formula": "RhSb", "space_group": "Pnma", "share_of_atoms": 0.4, "formation_energy_eV_per_atom": -0.524, "structure_is_from": "the Materials Project"}], "energy_above_that_mixture_meV_per_atom": 25}, "structure": {"origin_choice": 2, "cell": {"a": 4.578, "c": 10.896}, "sites": [["Sr", "2c", 0.25, 0.25, 0.2442], ["Rh", "2a", 0.75, 0.25, 0], ["Pd", "2c", 0.25, 0.25, 0.6356], ["Sb", "2b", 0.75, 0.25, 0.5], ["Sb", "2c", 0.25, 0.25, 0.8784]], "relaxed_in": "r²SCAN", "before_relaxation": {"source": "a calculated one from the Open Quantum Materials Database", "space_group": "P4/nmm", "origin_choice": 2, "cell": {"a": 4.627, "c": 10.882}, "sites": [["Sr", "2c", 0.25, 0.25, 0.243], ["Rh", "2a", 0.75, 0.25, 0], ["Pd", "2c", 0.25, 0.25, 0.6361], ["Sb", "2b", 0.75, 0.25, 0.5], ["Sb", "2c", 0.25, 0.25, 0.8802]]}}, "notes_on_the_results": {"notes": ["The formation energy is relative to fcc Sr (ferromagnetic in r²SCAN, unlike the real metal; the moments lower that metal by about 8 meV per Sr atom), fcc Rh, fcc Pd (ferromagnetic in r²SCAN, unlike the real metal; the moments lower that metal by about 10 meV per Pd atom) and rhombohedral Sb.", "The crystal lies 32 meV per atom above another structure of this formula, one from OQMD in space group P4/nmm too but with its atoms arranged differently. That structure has a formation energy of −0.824 eV per atom and 22.7 Å³ per atom, and is listed with 10 atoms in its primitive cell. On its own mesh of k-points, that structure's gap is zero in r²SCAN.", "The magnetic order is undecided, since the lowest states are too close to rank with confidence. Only some starts reach its moments, and DFT often gives such a metal moments that the real one lacks, so this one's may not be real."]}, "run_times": {"relaxation_and_ground_state": ["The learned potential PET-MAD, first guess at the structure, which DFT may not use (10 atoms): 9 s on 4 vCPUs (AMD EPYC).", "r²SCAN single point, 8 runs (10 atoms): from 13 s (144 k-points, light settings) to 39 s (512 k-points) on 4 vCPUs (Intel Xeon), summing to 2.9 min.", "r²SCAN single point, 2 runs (20 atoms, spin-polarised): 10 s (72 k-points, light settings) and 28 s (256 k-points) on 16 vCPUs (AMD EPYC).", "r²SCAN relaxation, 6 runs (spin-polarised): from 10 s (10 atoms, 192 k-points, 2 steps) to 44 s (20 atoms, 98 k-points, 5 steps) on 16 vCPUs, summing to 2.1 min.", "r²SCAN single point (10 atoms, 144 k-points, spin-polarised, light settings): 2.6 min on 4 vCPUs (Intel Xeon).", "r²SCAN single point, 9 runs: from 23 s (20 atoms, 72 k-points, spin-polarised, light settings) to 4.0 min (10 atoms, 384 k-points, spin-polarised) on 16 vCPUs, summing to 14 min.", "r²SCAN relaxation, 2 runs (10 atoms, 192 k-points, spin-polarised, 2 steps): 1.7 min each on 16 vCPUs (AMD EPYC).", "r²SCAN single point with band energies (20 atoms, 256 k-points, bands at 75 k-points, spin-polarised): 47 s on 16 vCPUs (AMD EPYC).", "r²SCAN single point with density of states (20 atoms, 50 k-points, 400-point k-mesh for the density of states, spin-polarised): 26 s on 16 vCPUs (AMD EPYC).", "r²SCAN+SOC single point with density of states (20 atoms, 50 k-points, 400-point k-mesh for the density of states): 2.2 min on 16 vCPUs (Intel Xeon).", "Together these used 6.6 vCPU-hours."]}}